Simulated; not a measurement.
{"formula": "Ra2Pb3O8", "space_group": "C2/m", "property": "relaxed structure and formation energy", "method": {"name": "r²SCAN", "program": "dft", "known_error": "On oxides and halides in our tests, it missed measured formation enthalpies by 0.07 eV per atom and volumes by 1% on average."}, "notes": ["A learned potential took the relaxation's first steps, and DFT finished it. No distortion of lower symmetry was looked for, except any that an order of spins or orbitals brings, so the crystal may be unstable against one.", "The values with spin–orbit coupling rest on a further run, with no atom moved. All the others leave it out. In our tests on four compounds of Pb, formation energies lay 0.12 eV per atom below measured enthalpies on average without the coupling, and 0.03 below with it.", "The hull is built from a list of measured and predicted phases of these elements, in the same method. Most of those were relaxed by a learned potential and then loosely by DFT, which in a few left the potential's cell as it was.", "Without spin–orbit coupling, which lowers free atoms of Tl, Pb, Bi and Po, the cohesive energy is too high.", "A label such as Pb1 counts that element's sites, in the structure's order.", "The formation energy is relative to bcc Ra, fcc Pb and O₂ molecules.", "Our list of phases has no other structure of this formula, so none was compared.", "Nearly all the compounds of Ra from which the hull is built are copies of like elements' compounds, so a missing competing phase is likelier than usual.", "Radium has no stable isotope, so this crystal is radioactive.", "The gap in r²SCAN is typically 20 to 30% too narrow, by our tests."], "values": {"formation_energy_eV_per_atom": -1.636, "energy_above_hull_meV_per_atom": 9, "cohesive_energy_eV_per_atom": 4.26, "band_gap_eV": 1.34, "gap_is_direct": false, "least_direct_gap_eV": 1.66, "density_g_per_cm3": 8.32, "volume_Å3_per_atom": 18.46, "magnetic_order": "none", "formation_energy_with_spin_orbit_eV_per_atom": -1.58, "band_gap_with_spin_orbit_eV": 1.33, "least_direct_gap_with_spin_orbit_eV": 1.59, "dimensions_of_bonding": 3, "is_polar": false, "nearest_neighbours_Å": {"Pb–O": 2.16, "Ra–O": 2.66}, "neighbours": {"Ra": "6 O at 2.66 to 2.96 Å [distorted RaO₆ trigonal prism; 1 more O at 3.68 Å]", "Pb1": "6 O (4 at 2.18 and 2 at 2.22 Å) [PbO₆ octahedron, angles 82 to 98°]", "Pb2": "6 O (2 at 2.16, 2 at 2.18 and 2 at 2.33 Å) [PbO₆ octahedron, angles 80 to 102°]", "O1": "3 Pb (1 at 2.22 and 2 at 2.33 Å) and 1 Ra at 2.80 Å", "O2": "2 Pb at 2.18 Å (98° apart) and 1 Ra at 2.68 Å", "O3": "2 Pb at 2.16 and 2.18 Å (102° apart) and 2 Ra at 2.66 and 2.96 Å"}, "shortest_distances_of_other_pairs_Å": {"Pb–Pb": 3.29, "Ra–Pb": 3.94}, "lowest_mixture_of_other_formulas": [{"formula": "RaPbO3", "space_group": "I4/mcm", "share_of_atoms": 0.769, "formation_energy_eV_per_atom": -1.849, "structure_is_by_analogy": true}, {"formula": "PbO2", "space_group": "P4_2/mnm", "share_of_atoms": 0.231, "formation_energy_eV_per_atom": -0.964, "structure_is_from": "the Materials Project"}], "energy_above_that_mixture_meV_per_atom": 9}, "structure": {"cell": {"a": 13.044, "b": 6.838, "c": 5.74, "beta": 110.4}, "sites": [["Ra", "4i", 0.2829, 0, 0.8312], ["Pb", "2a", 0, 0, 0], ["Pb", "4h", 0, 0.2594, 0.5], ["O", "4i", 0.0938, 0, 0.405], ["O", "4i", 0.393, 0, 0.5147], ["O", "8j", 0.0962, 0.2162, 0.8874]], "relaxed_in": "r²SCAN", "before_relaxation": {"source": "a guess, made by putting other elements into another crystal's structure, with its cell estimated from like compounds, by learned potentials and a fit to DFT's volumes", "space_group": "C2/m", "cell": {"a": 12.965, "b": 6.877, "c": 5.833, "beta": 111.14}, "sites": [["Ra", "4i", 0.2881, 0, 0.8251], ["Pb", "2a", 0, 0, 0], ["Pb", "4h", 0, 0.2579, 0.5], ["O", "4i", 0.0955, 0, 0.4076], ["O", "4i", 0.3904, 0, 0.5049], ["O", "8j", 0.0969, 0.2159, 0.89]]}}, "notes_on_the_results": {"notes": ["Through its 6 O, Ra shares edges with 2 Ra and 3 Pb, and corners with 7 Pb. Through its 6 O, Pb1 shares edges with 2 Ra and 4 Pb, and corners with 6 Ra. Through its 6 O, Pb2 shares edges with 2 Ra and 4 Pb, and corners with 4 Ra.", "The relaxed crystal is itself among the listed phases, one built by analogy with a form of Ba₂Pb₃O₈.", "No moments survive from a start with parallel spins.", "The band gap is indirect, from a point near k = (0.07, 0.52, 0.03) to Γ. The least direct gap lies at Γ. Here k is in the reciprocal axes of the conventional cell."]}, "run_times": {"relaxation_and_ground_state": ["The learned potential PET-MAD, first guess at the structure, which DFT may not use (13 atoms): 14 s on 4 vCPUs (AMD EPYC).", "r²SCAN single point, 2 runs (13 atoms): 20 s (30 k-points) and 60 s (48 k-points, spin-polarised) on 4 vCPUs (Intel Xeon).", "r²SCAN single point (13 atoms, 189 k-points): 15 s on 16 vCPUs (Intel Xeon).", "r²SCAN relaxation (13 atoms, 48 k-points, 8 steps): 41 s on 16 vCPUs (Intel Xeon).", "r²SCAN single point with band energies (13 atoms, 48 k-points, bands at 84 k-points): 6 s on 16 vCPUs (AMD EPYC).", "r²SCAN single point with band energies, 2 runs (13 atoms, 48 k-points): 33 s (bands at 20 k-points) and 34 s (bands at 15 k-points) on 4 vCPUs (Intel Xeon).", "r²SCAN+SOC single point with band energies (13 atoms, 30 k-points, bands at 12 k-points): 43 s on 16 vCPUs (Intel Xeon).", "Together these used 39 vCPU-minutes."]}}